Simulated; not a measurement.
{"formula": "Ba2Pd6SiB", "space_group": "R-3m", "property": "optical response and colour of a metal", "method": {"name": "r²SCAN", "program": "dft", "known_error": "In our tests on 21 metals, its reflectance near 633 nm missed the measured one by 4 percentage points in the median, but by 19 to 28 in copper, TiN and AuAl₂, and in an earlier test by 38 in VN."}, "notes": ["The spectrum is that of independent particles, without local fields or spin–orbit coupling. The free electrons' damping isn't calculated, but taken as 0.1 eV. The transitions between bands are smeared by 0.1 eV, and their lifetimes, which would smooth peaks and dips, are left out.", "A reflectance is a flat surface's at normal incidence, and the colour is that of its mirror reflection in daylight. They and ε are means over polarisations. The film is free-standing and has that mean ε, and the sunlight is AM1.5G. The sphere is far smaller than the wavelength, and a value for a range is a mean over photon energy.", "The lowest plasmon is taken as the first energy at which ε₁ rises through zero with an ε₂ under 2, or under 5 if that zero is sharp. The strongest peak of energy loss can lie far higher. Over 8 eV ε₁ often grazes zero, so the plasmon can be many eV wide, and another zero could have counted. Its energy hasn't been tested against measurement."], "structure": {"cell": {"a": 6.077, "c": 17.904}, "sites": [["Ba", "6c", 0, 0, 0.2804], ["Pd", "18h", 0.153, 0.847, 0.1083], ["Si", "3a", 0, 0, 0], ["B", "3b", 0, 0, 0.5]], "relaxed_in": "r²SCAN", "starting_structure": "a calculated one from the Alexandria database"}, "values": {"unscreened_plasma_energy_of_free_electrons_eV": 2.73, "least_unscreened_plasma_energy_over_polarisations_eV": 2.18, "polarisation_of_plasmon_and_onset": "across c", "lowest_plasmon_eV": 11.36, "interband_onset_eV": null, "reflectance_percent": {"450 nm": 43, "550 nm": 50, "633 nm": 49, "650 nm": 48}, "permittivity_at_633_nm": {"ε1": 3.9, "ε2": 18}, "interband_ε2": {"0.5 eV": 79, "0.75 eV": 39, "1 eV": 23, "1.25 eV": 12, "1.5 eV": 11, "2 eV": 18, "3 eV": 10, "5 eV": 5.9}, "colour_CIELAB": {"L*": 76, "a*": -1, "b*": 6, "C*": 6}, "sunlight_absorbed_by_an_opaque_piece_percent": 47, "daylight_through_a_10_nm_film_percent": 30, "width_of_hyperbolic_range_eV": 0.0, "absorption_of_a_small_sphere_in_water_um2_per_um3": {"400 to 700 nm": 20, "700 to 1350 nm": 8.7}, "mean_interband_ε2_from_800_to_2500_nm": 28}, "ground_state": {"method": "r²SCAN", "program": "dft", "energy_above_hull_meV_per_atom": 50, "magnetic_order": "none"}, "notes_on_the_results": {"notes": ["The free electrons' plasma energy is 2.73 eV (3.0 across c and 2.2 along c). The plasmon is given for light polarised across c, where the crystal conducts best. That polarisation's ε₁ first rises through zero at 1.50 eV, but with an ε₂ of 11 that is too damped to count as a plasmon. The lowest zero that is sharp, or has little loss, is the plasmon at 11.36 eV.", "Up to 8 eV, the mean ε₂ of the transitions between bands has a local peak of 18 at 2.0 eV. For light polarised across c, the ε₂ of the transitions between bands is already over 1 at 0.3 eV, the lowest energy that is looked at, so no onset is given. A clear window, in which it stays under 1 just above the plasmon, is looked for only where the plasmon lies under 5 eV.", "At 633 nm, depending on the polarisation, it reflects 50% across c and 47% along c, a contrast of 3 points.", "Between 0.5 and 5 eV, a small sphere of it in water absorbs with its most prominent peak at 1.36 eV, where its cross-section for each volume is 12 μm² per μm³ and ε is −3.6 + 12i for the polarisation that absorbs most. By 5 eV that cross-section has risen further, to 68. The sphere's plasmon needs ε₁ near −3.5 and a small ε₂.", "From 1.99 eV to 2.44 eV, ε₁ is negative for one polarisation and positive for another, and that is the widest of several such stretches. But to count as hyperbolic it has to be larger in size than ε₂ in both, and no such range is 0.05 eV wide. Within that stretch it comes nearest at 2.14 eV, where ε is −2.3 + 14i across c and 3.5 + 21i along c."]}, "run_times": {"this_property": ["r²SCAN single point with independent-particle optics (10 atoms, 7×7×7 k-mesh, 164 bands, k·p interpolation between the k-points): 2.4 min on 4 vCPUs (AMD EPYC)."]}}